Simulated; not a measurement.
{"formula": "CaZrBi", "space_group": "P4/nmm", "property": "optical response and colour of a metal", "method": {"name": "r²SCAN+rVV10", "program": "dft", "known_error": "In our tests on 21 metals, its reflectance near 633 nm missed the measured one by 4 percentage points in the median, but by 19 to 28 in copper, TiN and AuAl₂, and in an earlier test by 38 in VN."}, "notes": ["The spectrum is that of independent particles, without local fields or spin–orbit coupling. The free electrons' damping isn't calculated, but taken as 0.1 eV. The transitions between bands are smeared by 0.1 eV, and their lifetimes, which would smooth peaks and dips, are left out.", "A reflectance is a flat surface's at normal incidence, and the colour is that of its mirror reflection in daylight. They and ε are means over polarisations. The film is free-standing and has that mean ε, and the sunlight is AM1.5G. The sphere is far smaller than the wavelength, and a value for a range is a mean over photon energy. The dip is the lowest clear local minimum from 390 to 750 nm, and its place is only rough.", "The lowest plasmon is taken as the first energy at which ε₁ rises through zero with an ε₂ under 2, or under 5 if that zero is sharp. The strongest peak of energy loss can lie far higher. Over 8 eV ε₁ often grazes zero, so the plasmon can be many eV wide, and another zero could have counted. Its energy hasn't been tested against measurement."], "values": {"unscreened_plasma_energy_of_free_electrons_eV": 2.59, "least_unscreened_plasma_energy_over_polarisations_eV": 0.46, "polarisation_of_plasmon_and_onset": "across c", "lowest_plasmon_eV": 14.31, "interband_onset_eV": 0.5, "reflectance_percent": {"450 nm": 41, "550 nm": 36, "633 nm": 38, "650 nm": 43}, "permittivity_at_633_nm": {"ε1": 2.4, "ε2": 9.9}, "dip_in_reflectance": {"wavelength_nm": 600, "reflectance_percent": 31}, "interband_ε2": {"0.5 eV": 0.73, "0.75 eV": 4.7, "1 eV": 9.3, "1.25 eV": 14, "1.5 eV": 19, "2 eV": 8.7, "3 eV": 15, "5 eV": 8.9}, "colour_CIELAB": {"L*": 66, "a*": 1, "b*": -7, "C*": 7}, "sunlight_absorbed_by_an_opaque_piece_percent": 57, "daylight_through_a_10_nm_film_percent": 40, "width_of_hyperbolic_range_eV": 0.25, "absorption_of_a_small_sphere_in_water_um2_per_um3": {"400 to 700 nm": 12, "700 to 1350 nm": 4.3}, "mean_interband_ε2_from_800_to_2500_nm": 10}, "structure": {"origin_choice": 2, "cell": {"a": 4.428, "c": 8.427}, "sites": [["Ca", "2c", 0.25, 0.25, 0.3409], ["Zr", "2a", 0.75, 0.25, 0], ["Bi", "2c", 0.25, 0.25, 0.7366]], "relaxed_in": "r²SCAN+rVV10", "starting_structure": "a calculated one from the Open Quantum Materials Database"}, "ground_state": {"method": "r²SCAN+rVV10", "program": "dft", "energy_above_hull_meV_per_atom": 10, "magnetic_order": "none"}, "notes_on_the_results": {"notes": ["The free electrons' plasma energy is 2.59 eV (3.2 across c and 0.5 along c). The plasmon is given for light polarised across c, where the crystal conducts best. That polarisation's ε₁ first rises through zero at 0.62 eV, but with an ε₂ of 7.4 that is too damped to count as a plasmon. The lowest zero that is sharp, or has little loss, is the plasmon at 14.31 eV.", "Up to 8 eV, the mean ε₂ of the transitions between bands has local peaks of 20 at 1.6 eV and 15 at 3.0 eV. For light polarised across c, the ε₂ of the transitions between bands first reaches 1 at 0.50 eV. A clear window, in which it stays under 1 just above the plasmon, is looked for only where the plasmon lies under 5 eV.", "At 633 nm, depending on the polarisation, it reflects 39% across c and 36% along c, a contrast of 3 points.", "Between 0.5 and 5 eV, a small sphere of it in water absorbs with its most prominent peak at 1.96 eV, where its cross-section for each volume is 16 μm² per μm³ and ε is 1.3 + 8.3i for the polarisation that absorbs most. By 5 eV that cross-section has risen further, to 49. The sphere's plasmon needs ε₁ near −3.5 and a small ε₂.", "From 0.3 eV, the lowest energy that is looked at, to 0.55 eV the crystal is hyperbolic: ε₁ is negative for one polarisation and positive for another, and in both larger in size than ε₂. The loss matters least at 0.37 eV, where ε is −46 + 19i across c and 16 + 0.51i along c. Its upper end is set by the negative ε₁, and just beyond it ε is −6.4 + 7.5i across c."]}, "run_times": {"this_property": ["r²SCAN+rVV10 single point with independent-particle optics (6 atoms, 384 k-points, 192-point k-mesh for the optics, 104 bands, k·p interpolation between the k-points): 42 s on 4 vCPUs (AMD EPYC)."]}}